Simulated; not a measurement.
{"formula": "Cu2HgGeSeS3", "space_group": "Cm", "property": "point defect", "of": {"defect": "F on S's site", "site": ["S", "4b", 0.3546, 0.2751, 0.2156]}, "method": {"name": "DD-RSH-CAM supercell at one k-point, with the atoms held where r²SCAN left them after a search in PBEsol, and corrected for its size", "program": "VASP 6.6.1, with our DFT code for the band gap and the permittivities, and pydefect 0.10.1 for the correction", "known_error": "Seventeen donors' levels were 0.19 eV from measured ones on average, but the six deeper than 0.1 eV were 0.4 off and the worst 1.7."}, "notes": ["A shallow level's depth isn't the hybrid's own, since the model takes its mass and permittivity from the study in r²SCAN.", "The remaining notes are on the crystal's structure and ground state.", "r²SCAN puts Cu's and Ag's filled d levels too high, so such a compound's gap is typically 0.6 to 1.1 eV too narrow, and can close."], "caution": "Some of these results are doubtful; see the notes after them.", "structure": {"cell": {"a": 7.894, "b": 7.877, "c": 6.596, "beta": 126.21}, "sites": [["Cu", "4b", 0, 0.2351, 0], ["Hg", "2a", 0.4911, 0, 0.4839], ["Ge", "2a", 0.9815, 0, 0.4806], ["Se", "2a", 0.3548, 0, 0.7649], ["S", "2a", 0.8938, 0, 0.7505], ["S", "4b", 0.3546, 0.2751, 0.2156]], "relaxed_in": "r²SCAN", "starting_structure": "a calculated one from the Open Quantum Materials Database"}, "values": {"host_band_gap_eV": 1.26, "stable_charges": [1, 0], "transition_levels": [{"charges": "+1/0", "above_valence_band_eV": 1.26, "below_conduction_band_eV": 0.0, "kind": "shallow donor"}]}, "ground_state": {"method": "r²SCAN", "program": "our DFT code", "energy_above_hull_meV_per_atom": 24, "magnetic_order": "none"}, "notes_on_the_results": {"notes": ["Those differ slightly, which adds to the error of any difference between the runs, and can by itself fail a check.", "Charges from +1 to −1 were calculated, in a supercell of 48 atoms whose images lie 10.3 Å apart. There, at one mean-value k-point, away from Γ, VASP relaxed twelve defect structures with PBEsol, and then, with r²SCAN, the best at each charge that the defect held. A relaxation stops, often at its first step in the second functional, once it is predicted to gain under 4 meV more in the first or 8 meV in the second, and that gain is counted. One that runs out of steps may have up to 50 meV left. The size correction (after Kumagai and Oba) uses a static permittivity of 12.9 to 16.3 by axis, from our DFT code's perturbation theory with r²SCAN. That functional gives this crystal a direct gap of only 0.24 eV, so the permittivity is a rough one, from a coarse k-mesh that avoids the points of high symmetry. Of two sites it is on the one that is lowest at a charge of +1, by 0.00 eV in PBEsol. Its other charges were started only there, and on another site its levels may differ.", "VASP then ran DD-RSH-CAM on three of the defect's structures and on the perfect cell, with the atoms held. Those are the states that were stable in r²SCAN or might become so, and the hybrid hasn't tested any other charge. The valence-band top is the perfect cell's highest level, moved by r²SCAN's step from its k-point to the true top, and the gap of 1.3 eV is DD-RSH-CAM's by our DFT code. These values leave out spin–orbit coupling, which hardly changes the ground state's gap. DD-RSH-CAM's share of exact exchange falls from 100% at short range to 8% at long range, which is the inverse of the crystal's electronic permittivity, and is half way between at 0.4 Å. In our tests DD-RSH-CAM gives Cu₂O its measured gap, but makes those of CuCl, CuBr and CuI 0.5 to 0.8 eV too wide.", "As the Fermi level rises through the gap, the defect's charge goes from +1 to 0. (+1/0) is shallow: no deeper state of its electron was found, and a hydrogen-like model with a calculated band mass of 0.11 free-electron masses binds it by under 0.01 eV. No negative state was found to be stable in the gap (though the crossing (+1/−1) lies only 0.22 eV inside the conduction band).", "Counting from the valence-band top, the study from r²SCAN's energies, in HSE06's gap of 0.9 eV, has (+1/0) shallow, under 0.01 eV from the conduction-band bottom by a hydrogen-like model.", "At a charge of +1, it has 1 Ge at 1.78 Å, where S had 1 Ge at 2.26 Å, 2 Cu at 2.29 Å and 1 Hg at 2.60 Å (of which 2 Cu are now 3.23 to 3.36 Å away and 1 Hg is now 3.19 Å away), and lies 0.7 Å off the site.", "In DD-RSH-CAM some of the charge is in a band at a charge of 0, so that state is left out.", "At a charge of +1, DD-RSH-CAM leaves a force of 0.8 eV/Å, net of any in the perfect cell, on an atom, so that state might gain up to some tenths of an eV by relaxing.", "These further numbers aren't settled. A state at a charge of 0 isn't counted, since some of the charge is in a band. If it is counted, then by DD-RSH-CAM's own states, at +1, 0 and −1, (+1/0) lies 0.76 eV inside the conduction band. The energy of so spread an electron depends on the cell. At its one k-point, the perfect crystal's lowest empty level lies 0.96 eV above the conduction-band bottom, and the electron gains up to 0.16 eV by exchange with itself.", "With so narrow a gap in r²SCAN the bands are far from parabolic, so the band mass is rough, and so is a shallow level's depth. Only the nearest neighbours are listed, so longer bonds may be left out."]}, "run_times": {"this_property": ["Our DFT code, r²SCAN DFPT permittivity and Born charges with their ground state (8 atoms, 245 k-points, 11×11×11 k-mesh for the density and further k-points of its own for the field's response): 2.0 min on 16 vCPUs (AMD EPYC).", "Our DFT code, RPA@r²SCAN dielectric matrix at one q-point with its ground state (8 atoms, 4 k-points, 690 empty bands, 150 eV screening cutoff): 17 s on 16 vCPUs (AMD EPYC).", "Our DFT code, DD-RSH-CAM single point (8 atoms, 100 k-points): 81 s on 16 vCPUs (AMD EPYC).", "Our DFT code, DD-RSH-CAM's screened stand-in single point with band energies (8 atoms, 100 k-points, bands at 3 k-points): 2.0 min on 16 vCPUs (AMD EPYC).", "Our DFT code, r²SCAN single point (8 atoms, 60 k-points): 10 s on 4 vCPUs (AMD EPYC).", "Our DFT code, HSE06 single point with band energies, 2 runs (8 atoms, 100 k-points): 84 s (bands at 3 k-points) and 1.8 min (bands at 5 k-points) on 16 vCPUs (AMD EPYC).", "Our DFT code, HSE06 single point (8 atoms, 100 k-points): 56 s on 16 vCPUs (AMD EPYC).", "Our DFT code, r²SCAN single point with band energies (8 atoms, 128 k-points, bands at 4 k-points): 15 s on 4 vCPUs (AMD EPYC).", "Our DFT code, r²SCAN DFPT permittivity and Born charges with their ground state (8 atoms, 60 k-points): 2.8 min on 16 vCPUs (AMD EPYC).", "Our DFT code, r²SCAN DFPT Γ-point phonons with their ground state (8 atoms, 60 k-points): 13 min on 16 vCPUs (AMD EPYC).", "pydefect, finite-size charge corrections, 14 runs: 2 to 3 s each on 4 vCPUs, summing to 30 s.", "Its runs, timed or not, include those on the perfect crystal, and the semilocal search for the defect's structures."]}}